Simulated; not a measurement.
{"formula": "SrLaZnRuO6", "space_group": "Pc", "property": "infrared spectrum", "method": {"name": "r²SCAN, from the harmonic vibrations at Γ and the Born charges, with those charges from Berry phases, and with the electronic permittivity in HSE06", "program": "dft", "known_error": "In our tests of r²SCAN on 200 measured infrared and Raman lines of 41 crystals, half of the frequencies were within 1.6% and nine in ten within 7%, soft ones worst, but no intensity was compared with a measurement; none of those tests was on a magnet."}, "notes": ["In our tests HSE06's electronic permittivity was 5% below the measured one in MnO, and 7 to 25% below PBEsol+U's in four oxides.", "By symmetry, the optical modes are 28A′ + 29A″, seen in both Raman and infrared spectra.", "Only a few kinds of bond are examined in naming a mode's motion, so it may also stretch others.", "The lines are at their harmonic, transverse frequencies. Stability away from Γ wasn't calculated. Intensities are areas, averaged over directions and for a mole of the formula as it's written. A relative one has the largest as 100. Brackets give the direction of the field that is absorbed. Only the main shares of the kinetic energy are given.", "The remaining notes are on the crystal's structure and ground state.", "r²SCAN can choose the wrong magnetic order, or give one to a crystal that really has none."], "caution": "Some of these results are doubtful; see the notes after them.", "values": {"infrared_active_lines": 57, "strongest_line_cm-1": 546, "its_intensity_km_per_mol": 1386, "total_intensity_km_per_mol": 10894, "highest_polar_longitudinal_frequency_cm-1": 714, "lines": [{"frequency_cm-1": 86, "symmetry": "A′ (⊥ b)", "relative_intensity": 0, "raman_active": true, "kinetic_energy": "La 72%"}, {"frequency_cm-1": 86, "symmetry": "A″ (∥ b)", "relative_intensity": 0, "raman_active": true, "kinetic_energy": "La 43%, Sr 37%"}, {"frequency_cm-1": 98, "symmetry": "A″ (∥ b)", "relative_intensity": 0, "raman_active": true, "kinetic_energy": "La 85%"}, {"frequency_cm-1": 110, "symmetry": "A′ (⊥ b)", "relative_intensity": 1, "raman_active": true, "kinetic_energy": "Sr 69%"}, {"frequency_cm-1": 118, "symmetry": "A″ (∥ b)", "relative_intensity": 3, "raman_active": true, "kinetic_energy": "Sr 77%"}, {"frequency_cm-1": 126, "symmetry": "A′ (⊥ b)", "relative_intensity": 5, "raman_active": true, "kinetic_energy": "La 45%, O 35%, Sr 15%"}, {"frequency_cm-1": 133, "symmetry": "A′ (⊥ b)", "relative_intensity": 1, "raman_active": true, "kinetic_energy": "Zn 51%, Ru 30%"}, {"frequency_cm-1": 135, "symmetry": "A′ (⊥ b)", "relative_intensity": 10, "raman_active": true, "kinetic_energy": "La 64%, Sr 15%"}, {"frequency_cm-1": 137, "symmetry": "A″ (∥ b)", "relative_intensity": 3, "raman_active": true, "kinetic_energy": "Zn 48%, Ru 24%"}, {"frequency_cm-1": 140, "symmetry": "A″ (∥ b)", "relative_intensity": 4, "raman_active": true, "kinetic_energy": "La 55%, Sr 22%"}, {"frequency_cm-1": 145, "symmetry": "A″ (∥ b)", "relative_intensity": 5, "raman_active": true, "kinetic_energy": "O 60%, La 23%"}, {"frequency_cm-1": 148, "symmetry": "A″ (∥ b)", "relative_intensity": 0, "raman_active": true, "kinetic_energy": "Zn 39%, O 30%"}, {"frequency_cm-1": 155, "symmetry": "A′ (⊥ b)", "relative_intensity": 10, "raman_active": true, "kinetic_energy": "Sr 66%"}, {"frequency_cm-1": 158, "symmetry": "A″ (∥ b)", "relative_intensity": 7, "raman_active": true, "kinetic_energy": "Zn 33%, Sr 26%, O 21%"}, {"frequency_cm-1": 158, "symmetry": "A′ (⊥ b)", "relative_intensity": 3, "raman_active": true, "kinetic_energy": "Zn 33%, Sr 26%, La 16%"}, {"frequency_cm-1": 164, "symmetry": "A″ (∥ b)", "relative_intensity": 0, "raman_active": true, "kinetic_energy": "O 60%, Sr 23%"}, {"frequency_cm-1": 172, "symmetry": "A″ (∥ b)", "relative_intensity": 2, "raman_active": true, "kinetic_energy": "Sr 41%, O 36%, La 22%"}, {"frequency_cm-1": 179, "symmetry": "A′ (⊥ b)", "relative_intensity": 0, "raman_active": true, "kinetic_energy": "O 46%, Sr 37%, La 15%"}, {"frequency_cm-1": 190, "symmetry": "A″ (∥ b)", "relative_intensity": 62, "raman_active": true, "kinetic_energy": "Zn 52%, O 32%"}, {"frequency_cm-1": 194, "symmetry": "A′ (⊥ b)", "relative_intensity": 64, "raman_active": true, "kinetic_energy": "Zn 52%, O 34%"}, {"frequency_cm-1": 199, "symmetry": "A′ (⊥ b)", "relative_intensity": 61, "raman_active": true, "kinetic_energy": "Zn 65%, O 25%"}, {"frequency_cm-1": 210, "symmetry": "A′ (⊥ b)", "relative_intensity": 7, "raman_active": true, "kinetic_energy": "Zn 33%, O 30%, Ru 19%"}, {"frequency_cm-1": 214, "symmetry": "A″ (∥ b)", "relative_intensity": 0, "raman_active": true, "kinetic_energy": "Zn 34%, O 33%, Ru 23%"}, {"frequency_cm-1": 218, "symmetry": "A″ (∥ b)", "relative_intensity": 2, "raman_active": true, "kinetic_energy": "O 35%, Ru 28%, Zn 28%"}, {"frequency_cm-1": 231, "symmetry": "A′ (⊥ b)", "relative_intensity": 1, "raman_active": true, "kinetic_energy": "O 98%"}, {"frequency_cm-1": 267, "symmetry": "A′ (⊥ b)", "relative_intensity": 1, "raman_active": true, "kinetic_energy": "O 94%"}, {"frequency_cm-1": 269, "symmetry": "A″ (∥ b)", "relative_intensity": 0, "raman_active": true, "kinetic_energy": "O 89%"}, {"frequency_cm-1": 280, "symmetry": "A″ (∥ b)", "relative_intensity": 0, "raman_active": true, "kinetic_energy": "O 82%"}, {"frequency_cm-1": 283, "symmetry": "A″ (∥ b)", "relative_intensity": 0, "raman_active": true, "kinetic_energy": "O 89%"}, {"frequency_cm-1": 285, "symmetry": "A′ (⊥ b)", "relative_intensity": 0, "raman_active": true, "kinetic_energy": "O 95%"}, {"frequency_cm-1": 296, "symmetry": "A′ (⊥ b)", "relative_intensity": 1, "raman_active": true, "kinetic_energy": "O 84%"}, {"frequency_cm-1": 324, "symmetry": "A′ (⊥ b)", "relative_intensity": 0, "raman_active": true, "kinetic_energy": "O 98%"}, {"frequency_cm-1": 328, "symmetry": "A″ (∥ b)", "relative_intensity": 3, "raman_active": true, "kinetic_energy": "O 84%"}, {"frequency_cm-1": 335, "symmetry": "A′ (⊥ b)", "relative_intensity": 28, "raman_active": true, "kinetic_energy": "O 55%, Ru 37%"}, {"frequency_cm-1": 341, "symmetry": "A″ (∥ b)", "relative_intensity": 57, "raman_active": true, "kinetic_energy": "O 58%, Ru 40%"}, {"frequency_cm-1": 358, "symmetry": "A″ (∥ b)", "relative_intensity": 0, "raman_active": true, "kinetic_energy": "O 96%"}, {"frequency_cm-1": 360, "symmetry": "A′ (⊥ b)", "relative_intensity": 55, "raman_active": true, "kinetic_energy": "O 72%, Ru 26%"}, {"frequency_cm-1": 368, "symmetry": "A′ (⊥ b)", "relative_intensity": 90, "raman_active": true, "kinetic_energy": "O 67%, Ru 31%"}, {"frequency_cm-1": 391, "symmetry": "A″ (∥ b)", "relative_intensity": 5, "raman_active": true, "kinetic_energy": "O 96%"}, {"frequency_cm-1": 392, "symmetry": "A′ (⊥ b)", "relative_intensity": 3, "raman_active": true, "kinetic_energy": "O 89%"}, {"frequency_cm-1": 393, "symmetry": "A″ (∥ b)", "relative_intensity": 2, "raman_active": true, "kinetic_energy": "O 83%"}, {"frequency_cm-1": 402, "symmetry": "A′ (⊥ b)", "relative_intensity": 0, "raman_active": true, "kinetic_energy": "O 100%"}, {"frequency_cm-1": 409, "symmetry": "A′ (⊥ b)", "relative_intensity": 0, "raman_active": true, "kinetic_energy": "O 100%"}, {"frequency_cm-1": 422, "symmetry": "A″ (∥ b)", "relative_intensity": 4, "raman_active": true, "kinetic_energy": "O 94%"}, {"frequency_cm-1": 455, "symmetry": "A″ (∥ b)", "relative_intensity": 0, "raman_active": true, "kinetic_energy": "O 99%"}, {"frequency_cm-1": 502, "symmetry": "A′ (⊥ b)", "relative_intensity": 2, "raman_active": true, "kinetic_energy": "O 100%", "motion": "stretches Ru–O and Zn–O"}, {"frequency_cm-1": 508, "symmetry": "A″ (∥ b)", "relative_intensity": 0, "raman_active": true, "kinetic_energy": "O 100%", "motion": "stretches Ru–O and Zn–O"}, {"frequency_cm-1": 511, "symmetry": "A′ (⊥ b)", "relative_intensity": 0, "raman_active": true, "kinetic_energy": "O 100%", "motion": "stretches Ru–O and Zn–O"}, {"frequency_cm-1": 542, "symmetry": "A′ (⊥ b)", "relative_intensity": 2, "raman_active": true, "kinetic_energy": "O 87%", "motion": "stretches Ru–O"}, {"frequency_cm-1": 546, "symmetry": "A″ (∥ b)", "relative_intensity": 100, "raman_active": true, "kinetic_energy": "O 90%", "motion": "stretches Ru–O and Zn–O"}, {"frequency_cm-1": 559, "symmetry": "A″ (∥ b)", "relative_intensity": 1, "raman_active": true, "kinetic_energy": "O 88%", "motion": "stretches Ru–O"}, {"frequency_cm-1": 559, "symmetry": "A′ (⊥ b)", "relative_intensity": 96, "raman_active": true, "kinetic_energy": "O 91%", "motion": "stretches Ru–O and Zn–O"}, {"frequency_cm-1": 565, "symmetry": "A′ (⊥ b)", "relative_intensity": 83, "raman_active": true, "kinetic_energy": "O 91%", "motion": "stretches Ru–O and Zn–O"}, {"frequency_cm-1": 584, "symmetry": "A″ (∥ b)", "relative_intensity": 0, "raman_active": true, "kinetic_energy": "O 84%, Ru 16%", "motion": "stretches Ru–O"}, {"frequency_cm-1": 646, "symmetry": "A″ (∥ b)", "relative_intensity": 0, "raman_active": true, "kinetic_energy": "O 98%", "motion": "stretches Ru–O and Zn–O"}, {"frequency_cm-1": 681, "symmetry": "A″ (∥ b)", "relative_intensity": 0, "raman_active": true, "kinetic_energy": "O 100%", "motion": "stretches Ru–O and Zn–O"}, {"frequency_cm-1": 711, "symmetry": "A′ (⊥ b)", "relative_intensity": 0, "raman_active": true, "kinetic_energy": "O 100%", "motion": "stretches Ru–O and Zn–O"}]}, "structure": {"cell": {"a": 5.588, "b": 5.617, "c": 9.661, "beta": 125.26}, "sites": [["Sr", "2a", 0, 0.2193, 0], ["La", "2a", 0.4882, 0.2883, 0.5012], ["Zn", "2a", 0.7449, 0.2446, 0.2506], ["Ru", "2a", 0.2448, 0.2488, 0.75], ["O", "2a", 0.0073, 0.4623, 0.7838], ["O", "2a", 0.0833, 0.0323, 0.2892], ["O", "2a", 0.42, 0.4791, 0.2128], ["O", "2a", 0.4849, 0.0457, 0.7101], ["O", "2a", 0.5497, 0.2673, 0.9919], ["O", "2a", 0.9237, 0.2389, 0.5072]], "relaxed_in": "r²SCAN", "starting_structure": "a calculated one from the Materials Project"}, "ground_state": {"method": "r²SCAN", "program": "dft", "energy_above_hull_meV_per_atom": 0, "magnetic_order": "antiferromagnetic"}, "notes_on_the_results": {"notes": ["The second strongest line, at 559 cm⁻¹, is 96% as strong as the strongest, so a small error could make them change places.", "The Born charges, as means over directions and each element's atoms, are 2.52 for Sr, 4.33 for La, 3.22 for Zn, 5.79 for Ru and −2.64 for O. A line's dipole needn't follow from the mean Born charges, since their principal values run from −4.32 to −1.59 for O.", "The remaining notes are on the crystal's structure and ground state.", "Without a U, the gap in r²SCAN of a compound with moments on an open d shell can be several times too narrow.", "The ground state leaves out spin–orbit coupling, which is strong on Ru, and can change or remove the moments, and with them the order and any gap."]}, "run_times": {"this_property": ["r²SCAN finite-difference Γ-point phonons with their ground state (40 atoms, 32 k-points, spin-polarised): 20 min on 16 vCPUs (AMD EPYC).", "r²SCAN single point with Berry-phase polarisation, 61 runs (40 atoms, 48 k-points, spin-polarised): 30 to 78 s each on 16 vCPUs, summing to 59 min.", "HSE06 single point (40 atoms, 12 k-points, spin-polarised): 66 s on 16 vCPUs (AMD EPYC).", "HSE06 DFPT permittivity and Born charges with their ground state (40 atoms, 12 k-points, further k-points of its own for the field's response, spin-polarised): 15 min on 32 vCPUs (AMD EPYC).", "Together these used 29 vCPU-hours."]}}